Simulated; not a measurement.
{"formula": "Y3Al5O12", "space_group": "Ia-3d", "property": "the electronic permittivity and Born charges in a chosen functional, on the same structure", "method": {"name": "the electrons' response, starting from the crystal as relaxed in r²SCAN", "program": "our DFT code", "settings": {"functional": "r2scan"}, "run_in": "r²SCAN", "as_run": ["Our DFT code calculated the response to a field by perturbation theory in r²SCAN, on the structure from r²SCAN."], "by_quantity": ["birefringence: r²SCAN, on the structure from r²SCAN, of the electrons alone, at long wavelengths; in size", "electronic permittivity: r²SCAN, on the structure from r²SCAN", "refractive index: r²SCAN, on the structure from r²SCAN, of the electrons alone, at long wavelengths"], "in_general": "Perturbation theory in the chosen functional, with no U, gives the electrons' response to a uniform field, with local fields and exchange and correlation. The structure and magnetic order stay the ground state's, so a difference between functionals is the electrons' alone. Against about 20 crystals' measurements, the mean permittivity in PBEsol was typically 10% high, in r²SCAN 4% high and in HSE06 2% off, more at narrow gaps. Our DFT code, or in a repeat VASP, gives the permittivity and the Born charges, and our own scripts impose the crystal's symmetry and the charges' sum rule, and take square roots for the indices."}, "notes": ["Our DFT code calculated the response to a field by perturbation theory in r²SCAN, on the structure from r²SCAN."], "structure": {"cell": {"a": 12.01}, "sites": [["Y", "24c", 0.125, 0, 0.25], ["Al", "16a", 0, 0, 0], ["Al", "24d", 0.375, 0, 0.25], ["O", "96h", 0.0307, 0.0504, 0.6489]], "relaxed_in": "r²SCAN", "starting_structure": "a measured one from the Crystallography Open Database"}, "values": {"electronic_permittivity_in_r²SCAN": 3.4, "refractive_index_in_r²SCAN": 1.844, "birefringence_in_r²SCAN": 0}, "notes_on_the_results": {"notes": ["Electronic permittivity ε∞, with the ions held: 3.40. Well below the gap and above the vibrations, the mean gives a refractive index of 1.844.", "Born charges in e, as means over directions: Y +3.66, Al1 +3.03 (principal values +2.85, +2.85 and +3.38), Al2 +2.69 (principal values +2.51, +2.51 and +3.03), O −2.09."]}, "run_times": {"this_calculation": ["Our DFT code, r²SCAN single point (80 atoms, 3×3×3 k-mesh): 7 s on 16 vCPUs (AMD EPYC).", "Our DFT code, r²SCAN DFPT permittivity and Born charges with their ground state (80 atoms, 3×3×3 k-mesh, 3×3×3 k-mesh for the density and further k-points of its own for the field's response): 52 s on 16 vCPUs (Intel Xeon).", "Together these used 16 vCPU-minutes."]}}